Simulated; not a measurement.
{"series": "Capture at the levels of Re_Ga in β-Ga₂O₃", "what_changes": "the charge", "about": "These values are gathered from the members' own records, and the series may have further members that aren't given here. A pair of members is compared in the methods that have both. The methods disagree on it if two put it in opposite orders, each by more than any stated margin, and it's otherwise too close to tell if one is within that margin. Signs are counted likewise. A percentage is null where the mean size is within the margin. Agreement between methods doesn't show that they're right.", "quantities": [{"quantity": "the level above the valence band, in eV", "methods_and_checks": ["DFT, in supercells of 120 to 224 sites, with the screened hybrid HSE06, r²SCAN with 1/ε∞ of exact exchange (DD-r²SCAN), the middle-range hybrid HISS and plain r²SCAN. Each has its own band edges and its own curves, along the line between the two charges' minima. A small v is a vacancy. HSE06's levels passed their lab check, missing 55 measured ones, mostly in Si, Ge and GaN, by 0.13 eV on average (10% of the gap), while HISS's and r²SCAN's failed it. HSE06's differences within a host missed by 0.14 eV, nearly their own mean size, its only three in oxides were about 0.4 eV too shallow, and no gate oxide or silicon nitride was checked."], "members": [{"member": "(+3/+2)", "note": "It lies on site 2 of Ga's 2 kinds (6 O at a mean 2.00 Å in the crystal). Its own record has further notes.", "HSE06": 1.1, "DD-r²SCAN": 1.54, "HISS": 1.42, "r²SCAN": 0.5}, {"member": "(+2/+1)", "note": "It lies on site 2 of Ga's 2 kinds (6 O at a mean 2.00 Å in the crystal). Its own record has further notes.", "HSE06": 1.79, "DD-r²SCAN": 2.24, "HISS": 2.18, "r²SCAN": 1.13}], "agreement": {"margin": 0.03, "all methods": {"on_each_member's_sign": {"disagree": 0}, "on_each_pair's_order": {"disagree": 0}}, "DD-r²SCAN against HSE06": {"on_each_member's_sign": {"disagree": 0}, "on_each_pair's_order": {"disagree": 0}, "mean_difference": 0.445, "mean_absolute_difference_as_percent_of_the_mean_size": 30.8, "mean_absolute_difference_in_changes_between_members_as_percent_of_their_mean_size": 1.4}, "HISS against HSE06": {"on_each_member's_sign": {"disagree": 0}, "on_each_pair's_order": {"disagree": 0}, "mean_difference": 0.355, "mean_absolute_difference_as_percent_of_the_mean_size": 24.6, "mean_absolute_difference_in_changes_between_members_as_percent_of_their_mean_size": 10.1}, "r²SCAN against HSE06": {"on_each_member's_sign": {"disagree": 0}, "on_each_pair's_order": {"disagree": 0}, "mean_difference": -0.63, "mean_absolute_difference_as_percent_of_the_mean_size": 43.6, "mean_absolute_difference_in_changes_between_members_as_percent_of_their_mean_size": 8.7}}}, {"quantity": "the mean of the two charges' relaxation energies, in eV", "methods_and_checks": ["DFT, in supercells of 120 to 224 sites, with the screened hybrid HSE06, r²SCAN with 1/ε∞ of exact exchange (DD-r²SCAN), the middle-range hybrid HISS and plain r²SCAN. Each has its own band edges and its own curves, along the line between the two charges' minima. A small v is a vacancy. These missed their lab check: 20 in HSE06, mostly in GaN, were too large by 0.17 eV on average (53% of their mean), as an offset and not a factor, though changes within a host were good to 28%."], "members": [{"member": "(+3/+2)", "note": "It lies on site 2 of Ga's 2 kinds (6 O at a mean 2.00 Å in the crystal). Its own record has further notes.", "DD-r²SCAN": 1.07, "HISS": 1.11, "r²SCAN": 0.88}, {"member": "(+2/+1)", "note": "It lies on site 2 of Ga's 2 kinds (6 O at a mean 2.00 Å in the crystal). Its own record has further notes.", "HSE06": 0.99, "HISS": 1.09, "r²SCAN": 0.9}]}, {"quantity": "the classical barrier to capturing an electron, in eV, where the level is in the gap and the curves give one under 2.5", "methods_and_checks": ["DFT, in supercells of 120 to 224 sites, with the screened hybrid HSE06, r²SCAN with 1/ε∞ of exact exchange (DD-r²SCAN), the middle-range hybrid HISS and plain r²SCAN. Each has its own band edges and its own curves, along the line between the two charges' minima. A small v is a vacancy. These missed their lab check: half of 16 in HSE06 were 0.12 to 2.3 eV where the measured activation energy is under 0.09, so a high one doesn't show that the real capture is slow."], "members": [{"member": "(+3/+2)", "note": "It lies on site 2 of Ga's 2 kinds (6 O at a mean 2.00 Å in the crystal). Its own record has further notes. HSE06's, DD-r²SCAN's, HISS's and r²SCAN's rest on an extended curve."}, {"member": "(+2/+1)", "note": "It lies on site 2 of Ga's 2 kinds (6 O at a mean 2.00 Å in the crystal). Its own record has further notes. r²SCAN's rests on an extended curve."}]}, {"quantity": "the classical barrier to capturing a hole, in eV, where the level is in the gap and the curves give one under 2.5", "methods_and_checks": ["DFT, in supercells of 120 to 224 sites, with the screened hybrid HSE06, r²SCAN with 1/ε∞ of exact exchange (DD-r²SCAN), the middle-range hybrid HISS and plain r²SCAN. Each has its own band edges and its own curves, along the line between the two charges' minima. A small v is a vacancy. These missed their lab check: half of 16 in HSE06 were 0.12 to 2.3 eV where the measured activation energy is under 0.09, so a high one doesn't show that the real capture is slow."], "members": [{"member": "(+3/+2)", "note": "It lies on site 2 of Ga's 2 kinds (6 O at a mean 2.00 Å in the crystal). Its own record has further notes.", "HSE06": 0.0, "DD-r²SCAN": 0.07, "HISS": 0.03, "r²SCAN": 0.04}, {"member": "(+2/+1)", "note": "It lies on site 2 of Ga's 2 kinds (6 O at a mean 2.00 Å in the crystal). Its own record has further notes. HSE06's, DD-r²SCAN's, HISS's and r²SCAN's rest on an extended curve.", "r²SCAN": 0.02}]}]}